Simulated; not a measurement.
{"molecule": "Fe(CO)4(NCMe)", "what": "The cross section and rate for the ionisation of (acetonitrile)tetracarbonyliron by electrons, with its polarisability, in the gas", "formula": "C6H3FeNO4", "ligands": {"CO": "carbonyl", "NCMe": "acetonitrile"}, "about": "Each species is calculated as one molecule in vacuum, in its lowest form found. Molecules are chosen to fill series, and some have never been made.", "series": ["The ions of M(CO)4(NCMe), in the gas", "The ions of Fe(CO)4L (L neutral), in the gas"], "method": {"structure": "The lowest form found of the neutral, a singlet, from starts that the learned potential OrbMol-v2 proposed. It was relaxed in ωB97X-D3(BJ), in PySCF.", "cross_section": "The binary-encounter-Bethe (BEB) model of Kim and Rudd (Phys. Rev. A 50, 3954), a formula with no fitted constant, on the binding and kinetic energies of Hartree–Fock orbitals from PySCF 2.15.1. Those are in def2-TZVP. The level with the largest share (92%) of the orbital that ωB97X-D3(BJ)'s ion lacks is moved to ωB97M-V's vertical ionisation energy, as is any that lies above that, and the others keep Hartree–Fock's energies, which are often too deep. The rates depend strongly on those levels, so they're rougher than the peak. It's the total over all the ions that a collision gives, but leaves out excitation followed by autoionisation. Orbitals of like energies are listed together. Atoms beyond Ne have that basis uncontracted, and SBKJC core potentials, after Huo and Kim (Chem. Phys. Lett. 319, 576). Ionisation from those cores is left out.", "on_G₀W₀'s_levels": "The same sum, on ωB97X-D3(BJ)'s orbitals in that basis, with their binding energies from PySCF's G₀W₀ (density-fitted, by analytic continuation), and with no level moved. Each estimates a band of the photoelectron spectrum, without spin–orbit coupling, though beyond about 20 eV a real band often breaks up into satellites. Levels that DFT puts deeper than 40 eV only keep DFT's energies, and are marked so. A level's make-up is Löwdin's, in the free atoms' orbitals.", "dipole_and_polarisability": "ωB97M-V without its VV10 term, in PySCF, with all electrons in x2c-TZVPPall and diffuse functions. The polarisability is the electronic part alone, from the dipole in small static fields."}, "checks_against_measurements": ["On 1 measured peak cross section of a transition metal's compound, BEB on Hartree–Fock's levels is off by 0.30 Å² (2.0%), but that is too few to judge. BEB on G₀W₀'s levels is off by 9.7%.", "The rates, and the cross sections away from the peak, aren't checked.", "On 23 measured first photoelectron bands of transition metals' compounds (mostly closed shells), G₀W₀ is off by a mean of 0.25 eV (2.6%) and at most 0.7 eV, which passes the limit of 5% that was set beforehand. Their deeper levels aren't checked.", "On 16 measured polarisabilities (of hydrides, halides, three metallocenes and OsO4), ωB97M-V is off by a mean of 0.31 Å³ (3.6%), which passes the limit of 6% that was set beforehand, as do its trends. It had no case like this one, so this counts as unchecked."], "doubts": ["Some of these results are doubtful; see the notes after them."], "vertical_ionisation_energy_eV": {"ωB97M-V": 7.05, "PBE0-D3(BJ)": 7.28, "r²SCAN-D4": 7.56, "B2GP-PLYP-D3(BJ)": 8.57}, "Hartree–Fock_orbitals_[binding_eV,kinetic_eV,electrons]": [[8.2, 104.3, 4, "moved to the ionisation energy"], [12.1, 150.8, 4], [14.5, 53.0, 4], [15.6, 59.1, 2], [16.2, 57.7, 6], [16.7, 54.3, 10], [17.4, 55.2, 4], [17.8, 49.9, 2], [18.1, 27.7, 4], [19.0, 48.8, 2], [20.4, 50.3, 2], [21.2, 69.7, 6], [22.4, 54.2, 2], [29.3, 38.2, 2], [35.1, 60.9, 2], [40.3, 77.3, 8], [73.4, 103.9, 6], [113.8, 56.5, 2], [308.7, 436.1, 12], [425.3, 602.0, 2], [561.3, 794.4, 8]], "BEB_cross_section_Å²": {"8 eV": 0.227, "10 eV": 0.725, "12 eV": 1.17, "15 eV": 1.91, "20 eV": 4.49, "30 eV": 10.5, "50 eV": 16.6, "70 eV": 18.8, "100 eV": 19.5, "200 eV": 17.0, "500 eV": 10.8, "1000 eV": 6.81}, "its_peak": {"eV": 98, "Å²": 19.5}, "BEB_rate_coefficient_for_Maxwellian_electrons_m³_per_s": {"kT = 2 eV": {"value": 7.6e-16, "with_the_methods'_highest_and_lowest_ionisation_energies": [3e-16, 7.6e-16]}, "kT = 3 eV": {"value": 3.9e-15, "with_the_methods'_highest_and_lowest_ionisation_energies": [2.2e-15, 3.9e-15]}, "kT = 5 eV": {"value": 2e-14, "with_the_methods'_highest_and_lowest_ionisation_energies": [1.5e-14, 2e-14]}, "kT = 10 eV": {"value": 1.1e-13, "with_the_methods'_highest_and_lowest_ionisation_energies": [9.4e-14, 1.1e-13]}}, "on_G₀W₀'s_levels": {"G₀W₀_levels_[binding_eV,kinetic_eV,electrons,make-up]": [[7.2, 115.1, 4, "53% Fe 3d"], [8.4, 147.8, 4, "77% Fe 3d"], [13.4, 49.5, 4, "39% N 2p, 32% C 2p"], [14.1, 62.5, 6, "37% O 2p, 21% C 2p"], [14.5, 66.1, 2, "29% O 2p"], [15.0, 54.9, 10, "61% O 2p, 29% C 2p"], [15.6, 52.6, 6, "50% O 2p, 35% C 2p"], [16.7, 55.7, 2, "31% O 2p, 23% C 2p"], [16.9, 28.5, 4, "62% C 2p, 24% H 1s"], [18.2, 70.2, 4, "52% O 2p, 21% C 2s"], [18.3, 59.1, 4, "31% O 2p, 22% C 2p"], [19.1, 50.5, 2, "29% C 2s"], [25.8, 39.5, 2, "48% C 2s, 24% H 1s"], [30.0, 62.0, 2, "44% N 2s, 28% C 2s"], [34.0, 78.5, 8, "58% O 2s"], [63.1, 103.6, 6, "99% Fe 3p", "DFT's"], [98.4, 56.2, 2, "95% Fe 3s", "DFT's"], [282.3, 435.4, 12, "99% C 1s", "DFT's"], [394.0, 601.3, 2, "99% N 1s", "DFT's"], [524.6, 793.7, 8, "100% O 1s", "DFT's"]], "BEB_cross_section_Å²": {"8 eV": 0.168, "10 eV": 0.802, "12 eV": 1.45, "15 eV": 2.54, "20 eV": 6.63, "30 eV": 13.6, "50 eV": 20.4, "70 eV": 22.6, "100 eV": 23.1, "200 eV": 19.9, "500 eV": 12.6, "1000 eV": 7.87}, "its_peak": {"eV": 92, "Å²": 23.2}, "BEB_rate_coefficient_for_Maxwellian_electrons_m³_per_s": {"kT = 2 eV": 8.8e-16, "kT = 3 eV": 4.9e-15, "kT = 5 eV": 2.7e-14, "kT = 10 eV": 1.4e-13}, "agreement": "Its first level, at 7.19 eV, is 2% above ωB97M-V's vertical ionisation energy without its spin–orbit shift. Its peak is 19% above that on Hartree–Fock's levels, and its rate at kT = 3 eV is 27% above theirs."}, "in_ωB97M-V": {"dipole_moment_D": 7.05, "mean_polarisability_Å³": 18.5}, "atoms_in_ωB97X-D3(BJ)_Å": "Fe 0.000 0.000 0.000; C 1.778 0.292 0.196; O 2.903 0.470 0.321; C -0.678 -0.407 -1.631; O -1.105 -0.670 -2.662; C -1.087 0.053 1.449; O -1.772 0.079 2.367; C -0.276 1.739 -0.298; O -0.454 2.852 -0.490; C 0.696 -4.448 0.761; C 0.475 -3.024 0.517; N 0.301 -1.909 0.326; H 1.774 -4.645 0.851; H 0.290 -5.035 -0.075; H 0.194 -4.747 1.692", "notes_on_the_results": {"doubts": ["The double hybrid lies 1.01 eV outside the other functionals' range for the vertical ionisation energy. Either side may be wrong, as where one determinant describes a species badly."]}, "run_times": ["ωB97X-D3(BJ) relaxations of a neutral species, with its vibrations, and its single points in four functionals and with spin–orbit coupling, and its ions at that structure, its Hartree–Fock orbitals and its dipole in small fields, in PySCF (15 atoms): 1,042 s on 16 vCPUs (Intel Xeon).", "ωB97X-D3(BJ) single points of a neutral and its cation, with the neutral's Hartree–Fock orbitals and G0W0 levels, in PySCF (15 atoms): 243 s on 16 vCPUs (Intel Xeon)."]}